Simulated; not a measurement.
{"material": "amorphous In₅₁Zn₂₂Sn₁₈Hf₉ oxide", "family": "amorphous oxide semiconductors", "design": {"base": "In", "second": "Sn", "second_percent": 18, "third": "Hf", "third_percent": 9, "fourth": "Zn", "fourth_percent": 22}, "nominal_atomic_percent": {"Hf": 3.56, "In": 20.2, "O": 60.4, "Sn": 7.13, "Zn": 8.71}, "method": "One cell of this glass, which learned potentials quenched from the melt and DFT then relaxed. One cell's values scatter about the glass's. Springs kept the hot anions from pairing. So fast a quench leaves more disorder than a real glass has, and the composition may really crystallise or unmix. VASP then calculated the cells in r²SCAN+rVV10 at one k-point, without spin. A cell counts as relaxed if no force is over 0.15 eV/Å. A learned potential proposes how the ions follow a strain or a field, and directions in which it slides are pinned. That can leave one cell's modulus a fifth too high. The moduli are Voigt's averages, an upper bound. Neighbours are counted within 1.32 times the cation's usual distance to its three nearest anions, and their means are over the cations. The mean bond length averages each kind of bond's median. The formation energy is from the elements' crystals and molecules, whose runs had their own cutoff and k-meshes, with no correction. The electrons' responses are plain r²SCAN's. ε∞ is from our DFT code, by perturbation theory on a 3×3×3 mesh, with the cells as VASP had relaxed them. The ions' part of κ is VASP's, with Born charges from a finite field at one k-point. The spectrum is VASP's, of independent electrons on a 3×3×3 mesh, with the empty bands raised by HSE06's shift. Tauc's line is fitted where α is 30,000 to 200,000 per cm, and no gap is given where it ends well below the cells' lowest transitions. The index is at 633 nm, from our DFT code's ε∞, with that spectrum's dispersion.", "check_against_measurements": {"summary": "Against measurements on dense films and bulk glasses of oxides and oxynitrides, this method's mean error, and its root-mean-square error in a change, were: density 1% low and 5% (45 cases); Young's modulus 18% low and 21% (29 cases); index 1% high and 3% (34 cases); dielectric constant κ 3% low and 37% (76 cases); Tauc gap 13% low and 23% (31 cases, and 1 with no value). Over amorphous materials of all sorts, they were 1% high and 2% for 50 bond lengths, and 1% high and 13% for 53 coordination numbers. No formation energy or thermal conductivity was compared. Those cases had ε∞ from VASP's finite field at one k-point, so the index and κ with our DFT code's ε∞ haven't been compared with measurements.", "properties": {"density": {"bar": "met", "least_change_taken_as_resolved": "12%"}, "Young's modulus": {"bar": "missed, with an error in a change of 21% (23% among films), against a bar of 11% and 64% for predicting no change", "least_change_taken_as_resolved": "26%"}, "refractive index": {"bar": "missed, with an error in a change of 4.1% among films, against a bar of 3.5% and 19% for predicting no change", "least_change_taken_as_resolved": "7%"}, "dielectric constant κ": {"bar": "missed, with an error in a change of 37% (45% among films), against a bar of 15% and 90% for predicting no change", "least_change_taken_as_resolved": "57%"}, "mean bond length": {"bar": "missed, with an error in a change of 2.7% among films, against a bar of 2% and 22% for predicting no change", "least_change_taken_as_resolved": "4%"}, "mean coordination number": {"bar": "missed, with an error in a change of 13% (15% among films), against a bar of 10% and 69% for predicting no change", "least_change_taken_as_resolved": "17%"}}}, "atoms_in_the_cell": {"Hf": 4, "In": 20, "O": 61, "Sn": 7, "Zn": 9}, "density_g_per_cm3": 6.758, "youngs_modulus_gpa": 106.98, "mean_coordination": 5.375, "mean_bond_length_angstrom": 2.096, "formation_energy_ev_per_atom": -1.954, "static_dielectric_constant": 15.314, "refractive_index": 2.121, "bulk_modulus_gpa": 94.305, "shear_modulus_gpa": 40.803, "electronic_dielectric_constant": 4.276, "hse06_gap_between_levels_at_gamma_ev": 2.506, "failures": [], "structure_from_the_learned_potential": {"cubic_cell_side_angstrom": 11.014, "positions_angstrom": {"Hf": [[3.549, 3.603, 3.211], [5.261, 0.407, 3.055], [1.4, 1.06, 8.414], [7.385, 7.549, 6.019]], "In": [[9.402, 10.506, 7.692], [1.996, 4.292, 6.205], [8.954, 1.088, 2.522], [0.328, 4.046, 9.304], [2.916, 9.107, 1.576], [2.899, 6.084, 0.547], [5.204, 8.038, 3.668], [5.232, 5.126, 5.685], [1.089, 9.098, 9.834], [4.801, 2.562, 8.485], [1.562, 1.278, 2.326], [6.215, 10.604, 6.835], [10.778, 6.568, 0.494], [7.233, 2.194, 5.277], [0.175, 7.225, 7.482], [9.367, 4.918, 6.208], [7.893, 2.72, 8.49], [10.052, 1.29, 10.641], [3.542, 8.427, 7.105], [10.04, 7.216, 3.919]], "O": [[3.644, 7.928, 5.095], [10.709, 1.726, 1.564], [6.331, 6.427, 4.461], [7.109, 6.78, 9.758], [8.118, 0.252, 6.184], [4.715, 6.194, 10.403], [1.606, 3.357, 2.818], [0.145, 3.931, 5.221], [0.863, 2.114, 10.006], [3.347, 7.196, 2.445], [4.434, 4.482, 7.547], [7.247, 5.462, 6.937], [9.876, 7.866, 1.85], [1.342, 10.412, 1.497], [5.055, 0.586, 5.181], [8.272, 8.327, 4.057], [6.237, 3.892, 9.512], [3.797, 1.675, 2.58], [4.202, 9.007, 10.931], [2.34, 10.244, 6.437], [7.904, 8.867, 7.537], [10.307, 7.771, 9.675], [10.711, 9.158, 6.746], [9.4, 2.573, 3.896], [1.417, 3.12, 7.762], [1.235, 5.339, 10.613], [6.26, 9.105, 5.3], [6.368, 7.817, 1.835], [9.412, 6.992, 6.013], [10.471, 5.343, 7.945], [1.579, 7.839, 0.465], [3.953, 4.463, 1.443], [2.346, 10.744, 9.608], [0.677, 5.979, 3.201], [8.091, 1.849, 0.674], [7.219, 0.746, 3.703], [10.124, 10.603, 3.909], [0.849, 8.491, 4.103], [10.799, 10.747, 9.279], [1.69, 0.632, 4.333], [3.341, 1.355, 7.691], [8.912, 10.371, 1.283], [7.177, 9.329, 10.336], [5.319, 7.058, 7.133], [9.06, 5.248, 3.995], [3.423, 5.217, 4.484], [8.333, 0.735, 9.217], [10.089, 4.706, 1.342], [3.214, 2.848, 5.214], [8.769, 2.966, 6.587], [1.984, 7.898, 8.372], [0.061, 0.786, 6.71], [6.026, 10.858, 1.39], [5.972, 3.638, 4.31], [6.339, 1.923, 7.239], [5.43, 1.059, 9.898], [4.841, 9.757, 8.021], [4.169, 9.802, 3.094], [1.533, 6.321, 6.066], [9.365, 3.337, 9.818], [7.106, 4.651, 1.449]], "Sn": [[2.197, 6.9, 4.211], [5.847, 7.917, 10.932], [0.612, 10.167, 5.279], [3.191, 0.923, 5.702], [7.086, 0.281, 10.833], [5.871, 5.712, 8.546], [10.682, 4.136, 3.189]], "Zn": [[8.447, 8.151, 9.298], [5.59, 4.544, 0.408], [8.258, 10.157, 4.6], [4.221, 10.557, 9.663], [8.066, 8.715, 1.976], [7.22, 5.045, 3.278], [8.541, 3.844, 0.545], [10.674, 9.676, 2.106], [10.388, 2.155, 5.595]]}}, "structure_relaxed_by_dft": {"cubic_cell_side_angstrom": 10.992, "positions_angstrom": {"Hf": [[3.575, 3.597, 3.222], [5.255, 0.396, 3.056], [1.4, 1.06, 8.395], [7.364, 7.535, 6.027]], "In": [[9.379, 10.485, 7.675], [1.992, 4.294, 6.214], [8.945, 1.083, 2.523], [0.327, 4.032, 9.309], [2.905, 9.092, 1.578], [2.901, 6.072, 0.556], [5.198, 8.017, 3.662], [5.214, 5.11, 5.681], [1.088, 9.078, 9.825], [4.771, 2.562, 8.46], [1.573, 1.3, 2.292], [6.196, 10.602, 6.832], [10.762, 6.548, 0.5], [7.222, 2.204, 5.253], [0.164, 7.217, 7.47], [9.355, 4.902, 6.199], [7.871, 2.716, 8.472], [10.035, 1.273, 10.633], [3.541, 8.414, 7.093], [10.011, 7.204, 3.903]], "O": [[3.644, 7.896, 5.093], [10.688, 1.756, 1.572], [6.318, 6.405, 4.462], [7.11, 6.752, 9.75], [8.103, 0.262, 6.173], [4.697, 6.183, 10.362], [1.619, 3.366, 2.82], [0.153, 3.919, 5.215], [0.869, 2.1, 10.011], [3.35, 7.177, 2.443], [4.394, 4.486, 7.544], [7.228, 5.431, 6.932], [9.849, 7.853, 1.839], [1.339, 10.409, 1.469], [5.049, 0.589, 5.17], [8.24, 8.307, 4.052], [6.217, 3.879, 9.497], [3.811, 1.673, 2.572], [4.185, 8.973, 10.91], [2.342, 10.21, 6.405], [7.893, 8.849, 7.53], [10.295, 7.747, 9.657], [10.685, 9.142, 6.717], [9.366, 2.573, 3.899], [1.427, 3.108, 7.768], [1.248, 5.309, 10.612], [6.242, 9.098, 5.297], [6.362, 7.791, 1.832], [9.385, 6.977, 6.006], [10.474, 5.319, 7.929], [1.565, 7.823, 0.479], [3.956, 4.451, 1.444], [2.34, 10.72, 9.593], [0.674, 5.976, 3.172], [8.064, 1.849, 0.681], [7.209, 0.744, 3.69], [10.09, 10.579, 3.891], [0.852, 8.487, 4.068], [10.778, 10.725, 9.254], [1.686, 0.627, 4.296], [3.332, 1.336, 7.666], [8.914, 10.365, 1.247], [7.164, 9.308, 10.315], [5.328, 7.057, 7.131], [9.048, 5.237, 3.983], [3.41, 5.207, 4.48], [8.304, 0.73, 9.187], [10.064, 4.698, 1.334], [3.199, 2.845, 5.211], [8.756, 2.955, 6.576], [1.977, 7.887, 8.352], [0.076, 0.785, 6.696], [6.014, 10.816, 1.383], [5.915, 3.615, 4.273], [6.313, 1.942, 7.212], [5.419, 1.068, 9.873], [4.846, 9.726, 8.024], [4.152, 9.779, 3.098], [1.499, 6.317, 6.039], [9.345, 3.327, 9.793], [7.09, 4.659, 1.444]], "Sn": [[2.189, 6.888, 4.197], [5.839, 7.897, 10.911], [0.613, 10.149, 5.253], [3.179, 0.918, 5.674], [7.07, 0.283, 10.808], [5.855, 5.7, 8.543], [10.671, 4.121, 3.177]], "Zn": [[8.438, 8.126, 9.294], [5.579, 4.515, 0.397], [8.215, 10.134, 4.593], [4.215, 10.536, 9.658], [8.05, 8.715, 1.958], [7.21, 5.057, 3.267], [8.518, 3.838, 0.538], [10.668, 9.649, 2.102], [10.367, 2.148, 5.587]]}}, "run_times": ["r²SCAN response to a field in our DFT code, 4 runs (98 to 101 atoms): 32 to 39 s each on one H100."]}